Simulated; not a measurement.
{"material": "amorphous SiO₂/largely crystalline HfO₂ with an oxide layer of 75% Ce and 25% Dy", "family": "dipole layers between amorphous silica and largely crystalline hafnia", "design": {"dopant": "Ce", "codopant": "Dy", "share": 25}, "added_cations_1e14_per_cm2": {"Ce": 5.44, "Dy": 1.81}, "method": "Learned potentials made this structure. NEP89 quenched the two films, and PET-MAD relaxed them, and then, with every mass set to 25 u, melted the middle of the stack at 5000 K, held it at 3200 K for 4.5 ps, cooled it to 1400 K in 9 ps and then to 100 K, and relaxed it. r²SCAN in our DFT code at 500 eV (PAW, Γ point, dipole correction) then relaxed it for up to 12 steps, towards 0.12 eV/Å. Atoms tagged 0 stayed where the potentials put them, and those tagged 2 moved as one body. The undoped stacks' and crystalline oxides' values were calculated beforehand in our DFT code, with the same PAW files. A threshold shift is the vacuum step of a blank, which is the same stack with a layer of HfO₂, less this stack's. The learned potential is poor for open 4f shells, so it melted Y in place of Dy, and only the DFT relaxation tells the two apart. There Dy is trivalent, with its 4f electrons held in the core, so their levels are left out of the gap.", "check_against_measurements": "This method missed its check: for six elements, differences between mean shifts were 0.32 V off, where 0.25 was allowed and predicting no change gives 0.44. That supports a large change's direction, and not its size. The other quantities are unchecked. No measured shift was compared for Ce. Measured with Dy alone, in other stacks: about −0.25 V from a 1 nm cap, of which an unknown share reached the interface (Van Elshocht et al., Journal of Vacuum Science and Technology B 27, 209, 2009).", "limits": "There is no silicon channel, gate metal or fixed charge, and the layer was put at the interface by hand. The potentials have no explicit long-range electrostatics. PET-MAD's energies favour large dipoles more than r²SCAN's do, so it probably exaggerates differences between layers. The slab's free faces can set its gap. The melt's height is fixed by an assumed volume for each oxide, which the added thickness mostly repeats.", "note": "This is one small glass. Its step scatters from glass to glass by 0.6 to 1.2 V, depending on the layer, so only the mean of many is a prediction. A state's shares are as our DFT code divides it among the atoms, and another division would give other shares.", "caution": "Some of these results are doubtful; see the notes after them.", "zero_of_the_shifts": "The blank only adds HfO₂ to HfO₂, which should shift nothing, yet its vacuum step lies 0.26 ± 0.05 V from that of the stack with no layer, for an unknown cause. So the zero of these shifts is unsure by about that much, and those from the blank were mostly more negative than the measured ones.", "threshold_shift_of_all_cells_V": {"mean": -0.391, "standard_error": 0.057, "cells": 126, "mean_from_the_stack_with_no_layer": -0.13}, "r2SCAN": {"vacuum_step_hafnia_less_silica_eV": -0.798, "slab_gap_eV": 1.805, "highest_filled_state_shares": {"Si": 0.0, "O": 0.89, "Hf": 0.03, "Dy": 0.0, "Ce": 0.07}, "lowest_empty_state_shares": {"Si": 0.0, "O": 0.04, "Hf": 0.0, "Dy": 0.0, "Ce": 0.96}, "threshold_shift_V": -0.742, "largest_force_left_eV_per_angstrom": 0.352, "dopants": {"Ce": {"effective_coordination_number": 4.63, "oxygen_bond_angstrom": 2.214, "share_of_its_oxygens_on_Si": 0.33, "share_of_its_oxygens_on_Hf": 0.59}, "Dy": {"effective_coordination_number": 5.67, "oxygen_bond_angstrom": 2.303, "share_of_its_oxygens_on_Si": 0.42, "share_of_its_oxygens_on_Hf": 0.33}}, "Si_O_Si_bridges": 41, "oxygens_on_one_Si": 15, "O_O_bonds": 0}, "structure_from_the_learned_potentials": {"cell_angstrom": [10.5, 10.5, 30.0], "elements": "Si O Si O O O O Si Si Si O Si Si O O O O O Si O O O Si Si O O Si O O Si Si O Si O O O O O Si O O Si O O O O O Si Si O O O O Si Si O O O O O O Si Si O O O O Si O Si O O O Hf Hf O Hf Hf O Hf Hf O O O O O O O O O Hf Hf Hf O O O O O O O Hf Hf Hf Hf O O O O Hf O O O Hf O O Hf O O O O O Hf O O O O O Hf O O O O Hf O Hf Hf Hf Hf O O O O O Hf O O Dy O O O O O O Ce Dy O O Ce Ce Ce Ce O Ce O O O O", "tags": "11111001000011011001110101010110000100111000010100101100000111001011101122211121121121111122211112121112121211111212221211212212111211111211122111111111111111111111111", "positions_angstrom": [[6.118, 6.09, 9.704], [2.069, 9.708, 18.882], [1.902, 4.28, 10.779], [9.311, 1.132, 14.786], [7.144, 0.257, 9.877], [4.228, 0.771, 6.156], [3.615, 0.023, 8.511], [0.627, 6.807, 10.138], [8.544, 1.323, 6.272], [1.654, 8.799, 6.776], [7.317, 7.693, 6.253], [6.32, 3.353, 6.308], [9.243, 4.582, 13.693], [7.812, 3.521, 9.736], [10.498, 6.438, 8.697], [8.929, 6.104, 14.064], [6.367, 6.034, 11.274], [3.289, 8.769, 6.607], [4.272, 9.977, 7.126], [5.74, 0.544, 12.341], [1.333, 0.037, 14.869], [0.111, 7.935, 11.11], [1.027, 1.058, 5.988], [6.246, 3.257, 9.272], [3.034, 5.487, 8.173], [7.772, 1.927, 11.748], [7.544, 6.204, 6.896], [2.23, 7.271, 9.946], [8.376, 9.32, 8.136], [6.459, 1.117, 11.054], [8.654, 3.15, 11.068], [3.107, 3.1, 7.282], [0.102, 6.146, 7.118], [7.594, 2.522, 5.724], [7.888, 10.376, 5.856], [10.115, 2.534, 10.75], [9.104, 5.886, 6.589], [1.35, 9.315, 8.318], [10.382, 0.172, 14.057], [9.718, 0.074, 10.106], [0.755, 5.409, 11.009], [2.081, 4.222, 7.818], [1.308, 1.248, 7.593], [0.946, 4.78, 6.81], [2.177, 1.953, 5.209], [2.021, 3.28, 12.048], [8.712, 1.345, 7.916], [8.685, 8.901, 17.466], [7.343, 9.203, 6.856], [6.665, 4.953, 6.316], [5.55, 2.24, 10.313], [1.139, 9.95, 5.729], [3.653, 7.324, 12.784], [3.43, 6.246, 9.536], [8.544, 0.18, 9.04], [5.803, 9.532, 7.248], [6.145, 2.661, 7.787], [0.892, 7.412, 6.468], [7.179, 6.339, 8.475], [8.774, 4.312, 12.149], [1.619, 3.674, 9.294], [0.217, 1.028, 10.946], [2.012, 0.276, 8.704], [4.918, 3.121, 5.471], [3.348, 5.103, 10.757], [10.025, 1.533, 5.627], [1.647, 0.811, 10.185], [1.85, 3.778, 13.652], [5.483, 4.644, 9.252], [3.613, 2.255, 5.982], [4.803, 7.06, 9.44], [2.324, 2.529, 14.54], [2.067, 9.684, 22.942], [9.073, 8.012, 24.072], [0.334, 5.576, 22.464], [0.281, 6.481, 20.485], [9.143, 2.671, 21.823], [9.843, 7.535, 15.045], [9.082, 4.586, 22.969], [3.701, 5.378, 18.731], [5.637, 7.74, 20.226], [7.324, 6.767, 24.2], [2.223, 6.851, 18.538], [7.309, 1.068, 21.659], [5.571, 1.62, 23.646], [5.541, 4.546, 18.462], [7.264, 8.97, 20.502], [8.071, 4.687, 17.367], [2.106, 1.731, 19.776], [2.994, 10.179, 12.349], [3.814, 0.285, 23.479], [7.315, 0.284, 23.491], [5.57, 8.021, 24.065], [3.854, 6.332, 20.556], [3.849, 3.671, 21.417], [5.562, 10.156, 18.77], [5.521, 1.817, 20.001], [3.826, 9.207, 24.782], [0.343, 3.584, 17.213], [9.074, 1.616, 23.662], [0.375, 0.43, 19.698], [2.092, 2.787, 17.821], [3.88, 0.429, 19.645], [3.834, 5.579, 22.462], [5.257, 7.092, 18.346], [2.073, 1.62, 23.644], [7.175, 6.229, 20.502], [2.062, 7.113, 22.265], [7.309, 3.921, 19.142], [3.764, 1.092, 21.649], [5.109, 0.414, 15.091], [2.862, 8.483, 16.27], [2.104, 2.674, 21.835], [5.584, 4.593, 22.959], [9.204, 1.572, 20.076], [0.313, 0.282, 23.489], [5.564, 7.112, 22.26], [3.823, 6.765, 24.203], [0.702, 1.096, 17.663], [0.319, 9.202, 24.79], [3.918, 8.966, 20.489], [7.372, 0.486, 19.672], [7.313, 9.205, 24.791], [8.852, 7.47, 18.476], [2.083, 4.59, 22.961], [0.324, 6.761, 24.209], [7.29, 3.603, 21.307], [7.339, 5.577, 22.462], [0.369, 3.633, 21.54], [1.238, 7.351, 14.223], [9.826, 9.171, 13.869], [5.572, 9.685, 22.93], [5.728, 0.705, 16.941], [0.376, 9.044, 20.646], [1.543, 9.852, 16.797], [9.116, 8.018, 20.391], [5.522, 2.631, 21.868], [2.07, 8.016, 24.071], [9.227, 4.322, 19.649], [2.845, 5.018, 13.875], [0.486, 1.11, 21.68], [9.076, 7.109, 22.264], [9.067, 9.68, 22.945], [2.118, 7.921, 20.23], [6.734, 2.181, 16.077], [0.308, 4.192, 13.881], [4.912, 5.502, 12.935], [7.477, 2.076, 18.344], [2.134, 4.186, 19.253], [0.3, 0.676, 12.514], [10.212, 9.06, 16.729], [5.305, 3.179, 13.427], [3.065, 4.553, 16.939], [6.576, 6.19, 16.723], [9.008, 2.504, 16.568], [9.145, 9.819, 18.968], [7.518, 10.077, 17.2], [1.964, 8.277, 12.401], [10.484, 5.435, 18.399], [3.616, 1.05, 13.582], [6.838, 1.982, 14.008], [8.366, 3.628, 14.651], [2.616, 6.482, 15.684], [5.302, 6.087, 15.133], [3.751, 1.302, 17.632], [0.409, 6.37, 16.418], [8.114, 7.852, 16.197]]}, "structure_after_r2SCAN": {"cell_angstrom": [10.5, 10.5, 30.0], "elements": "Si O Si O O O O Si Si Si O Si Si O O O O O Si O O O Si Si O O Si O O Si Si O Si O O O O O Si O O Si O O O O O Si Si O O O O Si Si O O O O O O Si Si O O O O Si O Si O O O Hf Hf O Hf Hf O Hf Hf O O O O O O O O O Hf Hf Hf O O O O O O O Hf Hf Hf Hf O O O O Hf O O O Hf O O Hf O O O O O Hf O O O O O Hf O O O O Hf O Hf Hf Hf Hf O O O O O Hf O O Dy O O O O O O Ce Dy O O Ce Ce Ce Ce O Ce O O O O", "tags": "11111001000011011001110101010110000100111000010100101100000111001011101122211121121121111122211112121112121211111212221211212212111211111211122111111111111111111111111", "positions_angstrom": [[6.112, 6.119, 9.688], [2.127, 10.163, 18.713], [1.937, 4.344, 10.813], [9.234, 1.593, 14.585], [7.158, 0.271, 9.89], [4.228, 0.771, 6.156], [3.615, 0.023, 8.511], [0.646, 6.86, 10.124], [8.544, 1.323, 6.272], [1.654, 8.799, 6.776], [7.317, 7.693, 6.253], [6.32, 3.353, 6.308], [9.251, 4.905, 13.433], [7.799, 3.634, 9.606], [10.498, 6.438, 8.697], [9.137, 6.478, 13.645], [6.368, 6.064, 11.251], [3.289, 8.769, 6.607], [4.272, 9.977, 7.126], [5.857, 0.704, 12.385], [1.221, 0.477, 14.741], [0.185, 8.038, 11.062], [1.027, 1.058, 5.988], [6.228, 3.314, 9.24], [3.034, 5.487, 8.173], [7.844, 2.08, 11.633], [7.544, 6.204, 6.896], [2.254, 7.306, 9.88], [8.376, 9.32, 8.136], [6.522, 1.194, 11.041], [8.701, 3.284, 10.894], [3.107, 3.1, 7.282], [0.102, 6.146, 7.118], [7.594, 2.522, 5.724], [7.888, 10.376, 5.856], [10.131, 2.641, 10.509], [9.104, 5.886, 6.589], [1.35, 9.315, 8.318], [10.287, 0.543, 13.932], [9.737, 0.11, 10.082], [0.788, 5.472, 10.998], [2.081, 4.222, 7.818], [1.308, 1.248, 7.593], [0.946, 4.78, 6.81], [2.177, 1.953, 5.209], [2.029, 3.404, 12.148], [8.712, 1.345, 7.916], [8.699, 9.237, 17.232], [7.343, 9.203, 6.856], [6.665, 4.953, 6.316], [5.583, 2.292, 10.301], [1.139, 9.95, 5.729], [3.766, 7.557, 12.672], [3.451, 6.266, 9.51], [8.544, 0.18, 9.04], [5.803, 9.532, 7.248], [6.145, 2.661, 7.787], [0.892, 7.412, 6.468], [7.179, 6.339, 8.475], [8.877, 4.496, 11.902], [1.698, 3.694, 9.334], [0.204, 1.154, 10.834], [2.012, 0.276, 8.704], [4.918, 3.121, 5.471], [3.374, 5.178, 10.78], [10.025, 1.533, 5.627], [1.666, 0.827, 10.177], [1.809, 4.048, 13.719], [5.439, 4.687, 9.224], [3.613, 2.255, 5.982], [4.81, 7.1, 9.407], [2.338, 2.944, 14.771], [2.193, 10.218, 22.749], [9.199, 8.546, 23.88], [0.46, 6.11, 22.271], [0.392, 6.945, 20.282], [9.264, 3.226, 21.66], [9.906, 7.867, 14.786], [9.209, 5.12, 22.777], [3.775, 5.823, 18.576], [5.718, 8.258, 20.048], [7.45, 7.301, 24.007], [2.322, 7.289, 18.338], [7.412, 1.62, 21.499], [5.698, 2.154, 23.454], [5.684, 5.058, 18.3], [7.341, 9.515, 20.37], [8.096, 4.981, 17.139], [2.162, 2.185, 19.588], [3.049, 10.514, 12.411], [3.94, 0.819, 23.286], [7.442, 0.818, 23.298], [5.697, 8.555, 23.873], [3.972, 6.823, 20.361], [3.964, 4.194, 21.217], [5.649, 10.76, 18.773], [5.964, 2.665, 19.737], [3.952, 9.741, 24.59], [0.424, 4.039, 17.042], [9.2, 2.15, 23.47], [0.395, 0.921, 19.5], [2.196, 3.248, 17.532], [3.8, 0.814, 19.439], [3.96, 6.113, 22.27], [5.36, 7.58, 18.164], [2.199, 2.154, 23.452], [7.365, 6.9, 20.357], [2.188, 7.647, 22.073], [7.319, 4.117, 18.944], [3.993, 1.606, 21.382], [5.16, 0.856, 15.022], [2.906, 9.001, 16.067], [2.215, 3.195, 21.614], [5.71, 5.127, 22.767], [9.257, 2.122, 19.89], [0.439, 0.816, 23.297], [5.69, 7.646, 22.067], [3.95, 7.299, 24.01], [0.798, 1.535, 17.467], [0.445, 9.736, 24.598], [3.948, 9.421, 20.307], [7.495, 0.962, 19.567], [7.439, 9.739, 24.598], [8.887, 7.889, 18.287], [2.209, 5.124, 22.768], [0.45, 7.295, 24.016], [7.438, 4.198, 21.16], [7.465, 6.111, 22.269], [0.493, 4.17, 21.327], [1.319, 7.918, 14.007], [9.62, 9.593, 13.796], [5.699, 10.219, 22.738], [5.882, 1.164, 16.859], [0.414, 9.529, 20.43], [1.506, 10.28, 16.609], [9.114, 8.484, 20.198], [5.674, 3.204, 21.696], [2.196, 8.55, 23.878], [9.218, 4.767, 19.418], [2.724, 5.366, 13.774], [0.57, 1.63, 21.478], [9.203, 7.643, 22.072], [9.193, 10.214, 22.752], [2.146, 8.377, 20.032], [6.706, 2.695, 15.862], [0.225, 4.337, 13.855], [4.887, 5.664, 12.899], [7.649, 2.298, 17.958], [2.238, 4.607, 19.038], [0.264, 0.971, 12.412], [10.224, 9.43, 16.541], [5.142, 3.336, 13.3], [3.193, 5.037, 16.76], [6.624, 6.532, 16.596], [9.064, 3.07, 16.298], [9.163, 10.298, 18.738], [7.431, 10.269, 16.938], [2.152, 8.571, 12.135], [10.543, 5.847, 18.246], [3.645, 1.467, 13.582], [6.899, 2.266, 13.87], [8.225, 4.131, 14.397], [2.692, 6.965, 15.495], [5.27, 6.385, 15.018], [3.864, 1.761, 17.5], [0.518, 6.769, 16.166], [8.204, 8.086, 15.986]]}, "notes_on_the_results": {"known_limit": "Where our DFT code holds a lanthanide's 4f shell in the core, it uses pslibrary's PAW files with an added f projector. That projector was set by agreement with VASP, so a repeat in VASP isn't wholly independent. "}, "run_times": ["melt and quench of 2 cells with the learned potential PET-MAD, 64 runs (167 atoms): 2,269 to 6,037 s each on 4 vCPUs (AMD EPYC, Intel Xeon).", "r²SCAN relaxation in our DFT code, 127 runs (167 atoms): 453 to 4,989 s each on 16 vCPUs (AMD EPYC, Intel Xeon).", "HSE06 single point in our DFT code, 4 runs (167 atoms): 740 to 1,771 s each on 16 vCPUs (Intel Xeon).", "r²SCAN relaxation in our DFT code, with no result as it passed its time limit: 21,604 s on 16 vCPUs (Intel Xeon)."]}